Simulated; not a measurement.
{"formula": "K2EuNb6F18", "space_group": "R-3", "property": "Mössbauer parameters", "of": {"nucleus": "151Eu"}, "method": {"name": "r²SCAN", "program": "dft", "known_error": "In our tests its isomer shifts missed 26 measured ones by 1.3 mm/s on average, of a range of 14."}, "notes": ["The parameters are for atoms at rest. Velocities are for the γ ray of 21.54 keV. The coupling is eQVzz, for the ground level's tabulated quadrupole moment Q of +903 mb (Stone, IAEA, INDC(NDS)-0833, 2021).", "The isomer shift is against EuF₃, from the density at the nucleus by a straight line that is fitted to the measured shifts of 26 sites. It spreads the shifts of Eu(II) about half as widely again as they are measured. For Eu(III) it has held only in oxides and a fluoride. Beside Cl and Br, r²SCAN left that ion partly divalent, and its shift 4 mm/s too low. We haven't compared this nucleus's calculated couplings with measured ones.", "Spin–orbit coupling is left out, which can move the gradients at and beside Eu. In our tests it moved some heavy elements' by next to nothing, and Bi's in Bi₂Se₃ by over half.", "The gradients are those of the magnetic state, whose order, uneven filling of the orbitals or slight distortion can give a site a gradient or an asymmetry that the structure's symmetry forbids.", "The remaining notes are on the crystal's structure and ground state.", "r²SCAN can make the volume of a compound of divalent Eu 5% too small.", "r²SCAN puts europium's filled 4f states too high, so the real gap may be much wider than r²SCAN's.", "r²SCAN can choose the wrong magnetic order, or give one to a crystal that really has none."], "caution": "The crystal's structure or ground state is in some doubt; see the notes after the results.", "structure": {"cell": {"a": 7.884, "c": 22.586}, "sites": [["K", "6c", 0, 0, 0.2778], ["Eu", "3a", 0, 0, 0], ["Nb", "18f", 0.041, 0.2189, 0.5496], ["F", "18f", 0.0453, 0.268, 0.9389], ["F", "18f", 0.0602, 0.2398, 0.1685], ["F", "18f", 0.0429, 0.2319, 0.3914]], "relaxed_in": "r²SCAN", "starting_structure": "a guess, made by putting other elements into another crystal's structure, and relaxing or resizing it with learned potentials"}, "values": {"sites": {"Eu": {"isomer_shift_mm_per_s": -12.6, "quadrupole_coupling_mm_per_s": -1.18, "Vzz_1e21_V_per_m2": -0.94, "asymmetry": 0, "Vzz_axis": "along c"}}}, "ground_state": {"method": "r²SCAN", "program": "dft", "energy_above_hull_meV_per_atom": 3, "magnetic_order": "ferromagnetic", "kind_of_order_is_decided_in_this_method": false}, "notes_on_the_results": {"notes": ["No hyperfine field is given, since in our tests at Eu and Gd its contact part was 3 to 8 times the whole measured field.", "The remaining notes are on the crystal's structure and ground state.", "The magnetic order is undecided, since the lowest states are too close to rank with confidence. The spins lie 7.9 Å or more apart and hardly couple, so they would be paramagnetic at all but the lowest temperatures."]}, "run_times": {"this_property": ["r²SCAN single point with electric field gradients, 2 runs (27 atoms, spin-polarised): 12 min (162 k-points) and 19 min (320 k-points) on 16 vCPUs (Intel Xeon)."]}}